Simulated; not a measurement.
{"formula": "Li2BeF4", "space_group": "R-3", "property": "relaxed structure and ground state", "method": {"name": "r²SCAN", "program": "ABINIT 10.8.3", "in_general": "The crystal is relaxed with density functional theory in ABINIT, a plane-wave PAW code, using r²SCAN, a meta-GGA functional, with spin. DFT starts from a learned potential's guess (PET-MAD or PET-OMat) where that lies near the starting structure, and from the starting structure too where the guess goes far. A few collinear magnetic orders are tried wherever a moment survives, and the relaxation keeps the starting symmetry unless such an order lowers it. All this is at 0 K, for perfectly ordered crystals, without zero-point energy, spin–orbit coupling, a Hubbard U or long-range dispersion forces. ABINIT's PAW files are the JTH set, which was made with PBE.", "caveats": ["With this program's PAW files, the formation energies of some oxides, nitrides and fluorides lay 0.04 to 0.07 eV per atom from another program's in tests."]}, "values": {"volume_Å3_per_atom": 10.76, "density_g_per_cm3": 2.18, "formation_energy_eV_per_atom": -3.326, "band_gap_eV": 8.57, "least_direct_gap_eV": 8.57, "magnetic_order": "none"}, "structure": {"cell": {"a": 13.278, "c": 8.876}, "sites": [["Li", "18f", 0.0175, 0.2075, 0.0857], ["Li", "18f", 0.021, 0.2153, 0.4187], ["Be", "18f", 0.0161, 0.2126, 0.7503], ["F", "18f", 0.0065, 0.3243, 0.7519], ["F", "18f", 0.0758, 0.2038, 0.8962], ["F", "18f", 0.0833, 0.2107, 0.6068], ["F", "18f", 0.1062, 0.2163, 0.2532]], "relaxed_in": "r²SCAN", "starting_structure": "a measured one from the Crystallography Open Database", "before_relaxation": {"space_group": "R-3", "cell": {"a": 13.29, "c": 8.91}, "sites": [["Li", "18f", 0.0163, 0.2073, 0.0849], ["Li", "18f", 0.0215, 0.2154, 0.4184], ["Be", "18f", 0.0155, 0.2117, 0.7507], ["F", "18f", 0.0059, 0.3232, 0.7514], ["F", "18f", 0.075, 0.2035, 0.8959], ["F", "18f", 0.0818, 0.2092, 0.6077], ["F", "18f", 0.1058, 0.2163, 0.2519]]}}, "measured": ["Measured at an unlisted temperature: a = 13.290 Å and c = 8.910 Å (Burns and Gordon, Acta Crystallographica 20, 135, 1966; COD 2310361). The relaxed volume is 0.6% smaller. In the measured cell, the relaxed fractional coordinates put every atom within 0.03 Å of its measured place."], "notes_on_the_results": {"notes": ["Relaxed Li₂BeF₄: space group R-3, 42 atoms in the primitive cell, 10.76 Å³ per atom, 2.18 g/cm³", "Neighbours: Li1 and Li2 have 4 F at 1.84 to 1.88 Å [LiF₄ tetrahedron, angles 103 to 118°]. Be has 4 F (2 at 1.55 and 2 at 1.56 Å) [BeF₄ tetrahedron]. F1, F2, F3 and F4 have 1 Be at 1.55 to 1.56 Å and 2 Li at 1.84 to 1.88 Å. The shortest Li–Be distance is 2.94 Å, Li–Li 2.96 Å and Be–Be 3.95 Å.", "Formation energy: −3.326 eV per atom, from bcc Li (space group Im-3m), hcp Be (space group P6_3/mmc) and F₂ molecules.", "Magnetism: no moments survive from a start with parallel spins.", "Band gap (r²SCAN): 8.57 eV, direct, at Γ. The valence bands are as high at a point near k = (0.07, 0, 0.27), to within 0.01 eV. Here k is in the reciprocal axes of the conventional cell."]}, "run_times": {"this_calculation": ["The learned potential PET-MAD, first guess at the structure, which DFT may not use (42 atoms): 11 s on 4 vCPUs (AMD EPYC).", "ABINIT, r²SCAN single point, 2 runs (42 atoms): 11 min (54 k-points) and 16 min (3×3×3 k-mesh, spin-polarised, light settings) on 16 vCPUs (AMD EPYC).", "The learned potential PET-OMat, finite-difference Hessian to precondition DFT's relaxation (42 atoms): 13 s on 4 vCPUs (AMD EPYC).", "ABINIT, r²SCAN relaxation (42 atoms, 3×3×3 k-mesh, 3 steps): 24 min on 16 vCPUs (AMD EPYC).", "ABINIT, r²SCAN single point with band energies (42 atoms, 3×3×3 k-mesh, bands at 69 k-points): 20 min on 16 vCPUs (AMD EPYC).", "Together these used 19 vCPU-hours."]}}